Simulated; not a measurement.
{"formula": "Li7Nb8O24", "space_group": "P1", "property": "band gap and magnetic moments under pressure", "method": {"name": "r²SCAN, from cells of slightly less and more volume with the shape and atoms relaxed, at 0 K", "program": "dft", "known_error": "In our tests of r²SCAN on nine mostly stiff crystals without moments, the gap's dE/d ln V was on average 1.0 eV from the measured one and its dE/dP 7 meV per GPa, though a soft crystal's error per GPa can be many times that, and those tests say nothing of a magnet's slopes."}, "notes": ["The remaining notes are on the crystal's structure and ground state.", "Where the moments lie on non-metals, the gap in r²SCAN can be far narrower than a hybrid functional's.", "r²SCAN can choose the wrong magnetic order, or give one to a crystal that really has none."], "caution": "The crystal's structure or ground state is in some doubt; see the notes after the results.", "structure": {"cell": {"a": 5.183, "b": 8.87, "c": 9.72, "alpha": 107.27, "beta": 89.76, "gamma": 90.25}, "sites": [["Li", "1a", 0, 0, 0], ["Li", "1a", -0.0021, 0.2442, 0.7567], ["Li", "1a", 0.4735, 0.7455, 0.7362], ["Li", "1a", 0.4922, 0.9893, 0.4986], ["Li", "1a", 0.4891, 0.2464, 0.245], ["Li", "1a", 0.9939, 0.7473, 0.2522], ["Li", "1a", 0.9964, 0.4981, 0.49], ["Nb", "1a", 0.495, 0.106, 0.8264], ["Nb", "1a", 0.4798, 0.3493, 0.5738], ["Nb", "1a", 0.4939, 0.6035, 0.3222], ["Nb", "1a", 0.4948, 0.8585, 0.0823], ["Nb", "1a", 0.9579, 0.6057, 0.8154], ["Nb", "1a", 0.9926, 0.1098, 0.3259], ["Nb", "1a", 0.988, 0.8565, 0.5731], ["Nb", "1a", 0.9908, 0.3619, 0.0795], ["O", "1a", 0.1114, 0.7092, 0.6653], ["O", "1a", 0.1197, 0.2137, 0.1725], ["O", "1a", 0.1768, 0.9093, 0.1754], ["O", "1a", 0.1741, 0.4081, 0.6724], ["O", "1a", 0.1781, 0.5379, 0.1805], ["O", "1a", 0.1859, 0.032, 0.6698], ["O", "1a", 0.2836, 0.2675, 0.9221], ["O", "1a", 0.3119, 0.6811, 0.9094], ["O", "1a", 0.2986, 0.7824, 0.4217], ["O", "1a", 0.3161, 0.1592, 0.4238], ["O", "1a", 0.3712, 0.4624, 0.4226], ["O", "1a", 0.3654, 0.9529, 0.9194], ["O", "1a", 0.6175, 0.2144, 0.6744], ["O", "1a", 0.6215, 0.718, 0.1745], ["O", "1a", 0.67, 0.9064, 0.6691], ["O", "1a", 0.6774, 0.4064, 0.1778], ["O", "1a", 0.6795, 0.5371, 0.6735], ["O", "1a", 0.6878, 0.0397, 0.1752], ["O", "1a", 0.8057, 0.7894, 0.9265], ["O", "1a", 0.8058, 0.2869, 0.4268], ["O", "1a", 0.8042, 0.1597, 0.9252], ["O", "1a", 0.8092, 0.6597, 0.4202], ["O", "1a", 0.868, 0.9646, 0.4202], ["O", "1a", 0.9029, 0.4663, 0.9209]], "relaxed_in": "r²SCAN", "starting_structure": "a calculated one from the Materials Project"}, "values": {"gap_slope_with_pressure_meV_per_GPa": -19.5, "gap_slope_with_log_volume_eV": 2.1, "least_direct_gap_slope_with_log_volume_eV": null, "log_moment_slope_with_log_volume": null, "hydrostatic_bulk_modulus_GPa": 108}, "ground_state": {"method": "r²SCAN", "program": "dft", "energy_above_hull_meV_per_atom": 42, "band_gap_eV": 1.0, "magnetic_order": "ferromagnetic", "kind_of_order_is_decided_in_this_method": false}, "notes_on_the_results": {"notes": ["With 2% less and more volume (steps of 0.02 in ln V), and the shape and atoms relaxed, in the same magnetic order, the pressure changes by +2.28 and −2.05 GPa, which is a bulk modulus of 108 GPa. Each 1% of volume changes a by 0.39%, b by 0.36% and c by 0.24%, and the angles too.", "The r²SCAN gap changes by −45 meV when squeezed and by +40 meV when stretched, so dE/d ln V is 2.10 eV and dE/dP is −19.5 meV per GPa.", "The least direct gap is given no slope, since the cell folds the bands of a smaller one.", "The moments are too weak for a slope, at 0.031 μB per atom. From the squeezed cell to the stretched one, the integral of the spin density's size is 0.031, 0.031 and 0.032 μB per atom.", "The remaining notes are on the crystal's structure and ground state.", "The crystal's relaxation moved far from the starting structure.", "The magnetic order is undecided, since the lowest states are too close to rank with confidence."]}, "run_times": {"this_property": ["r²SCAN relaxation in a fixed cell, 11 runs (39 atoms, 96 k-points, spin-polarised): from 4.7 min (6 steps) to 11 min (10 steps) on 16 vCPUs (AMD EPYC), summing to 70 min.", "r²SCAN single point with band energies, 3 runs (39 atoms, 96 k-points, spin-polarised): from 75 s (bands at 47 k-points) to 87 s (bands at 45 k-points) on 16 vCPUs (AMD EPYC), summing to 4.1 min.", "Together these used 20 vCPU-hours."]}}